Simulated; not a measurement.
{"series": "As on O's site in β-Ga2O3, at each charge, as a scatterer of heat", "what_changes": "the charge", "about": "These values are gathered from the members' own records, and the series may have further members that aren't given here. A pair of members is compared in the methods that have both. The methods disagree on it if two put it in opposite orders, each by more than any stated margin, and it's otherwise too close to tell if one is within that margin. Signs are counted likewise. A percentage is null where the mean size is within the margin. Agreement between methods doesn't show that they're right.", "quantities": [{"quantity": "the thermal resistivity that 1e20 defects per cm³ add at 300 K, in m K/kW", "methods_and_checks": ["Each value is from VASP's force constants in that method, our T-matrix for one defect, and phono3py's Boltzmann equation, with our own sum over the three lowest branches. HSE06 and PBEsol take part of their force constants from r²SCAN, so the three aren't independent. Scattering by free carriers is left out, and for dopants that give them the measured added resistivity is typically four times r²SCAN's. For other impurities r²SCAN's is typically off by a factor of 1.6, either way. Both missed our pass mark of 1.5. Defects nearly always lower the conductivity, so the tally of signs says little here."], "members": [{"member": "a charge of +1", "note": "It's at 4i (0.4963, 0, 0.7561).", "r²SCAN": 17.0, "HSE06": 17.2, "PBEsol": 18.8}, {"member": "a charge of −1", "note": "It's at 4i (0.4963, 0, 0.7561). In r²SCAN the guest has moved 0.6 Å off the site of the O that it replaces, so it isn't a plain substitution.", "r²SCAN": 18.1, "HSE06": 18.6, "PBEsol": 18.5}], "agreement": {"all methods": {"on_each_member's_sign": {"agree": 2, "disagree": 0}, "on_each_pair's_order": {"agree": 0, "disagree": 1}}, "HSE06 against r²SCAN": {"on_each_member's_sign": {"agree": 2, "disagree": 0}, "on_each_pair's_order": {"agree": 1, "disagree": 0}, "mean_difference": 0.35, "mean_absolute_difference_as_percent_of_the_mean_size": 2.0, "mean_absolute_difference_in_changes_between_members_as_percent_of_their_mean_size": 27.3}, "PBEsol against r²SCAN": {"on_each_member's_sign": {"agree": 2, "disagree": 0}, "on_each_pair's_order": {"agree": 0, "disagree": 1}, "mean_difference": 1.1, "mean_absolute_difference_as_percent_of_the_mean_size": 6.3, "mean_absolute_difference_in_changes_between_members_as_percent_of_their_mean_size": 127.3}}}, {"quantity": "the fall in the conductivity, as a mean over directions, at 300 K with 1e20 defects per cm³, in per cent", "methods_and_checks": ["Each value is from VASP's force constants in that method, our T-matrix for one defect, and phono3py's Boltzmann equation, with our own sum over the three lowest branches. HSE06 and PBEsol take part of their force constants from r²SCAN, so the three aren't independent. Scattering by free carriers is left out, and for dopants that give them the measured added resistivity is typically four times r²SCAN's. For other impurities r²SCAN's is typically off by a factor of 1.6, either way. Both missed our pass mark of 1.5. Defects nearly always lower the conductivity, so the tally of signs says little here."], "members": [{"member": "a charge of +1", "note": "It's at 4i (0.4963, 0, 0.7561).", "r²SCAN": 24.4, "HSE06": 22.0, "PBEsol": 24.4}, {"member": "a charge of −1", "note": "It's at 4i (0.4963, 0, 0.7561). In r²SCAN the guest has moved 0.6 Å off the site of the O that it replaces, so it isn't a plain substitution.", "r²SCAN": 25.6, "HSE06": 23.4, "PBEsol": 24.1}], "agreement": {"margin": 1.0, "all methods": {"on_each_member's_sign": {"agree": 2, "disagree": 0}, "on_each_pair's_order": {"agree": 0, "disagree": 0, "too_close_to_tell": 1}}, "HSE06 against r²SCAN": {"on_each_member's_sign": {"agree": 2, "disagree": 0}, "on_each_pair's_order": {"agree": 1, "disagree": 0}, "mean_difference": -2.3, "mean_absolute_difference_as_percent_of_the_mean_size": 9.2, "mean_absolute_difference_in_changes_between_members_as_percent_of_their_mean_size": 16.7}, "PBEsol against r²SCAN": {"on_each_member's_sign": {"agree": 2, "disagree": 0}, "on_each_pair's_order": {"agree": 0, "disagree": 0, "too_close_to_tell": 1}, "mean_difference": -0.75, "mean_absolute_difference_as_percent_of_the_mean_size": 3.0, "mean_absolute_difference_in_changes_between_members_as_percent_of_their_mean_size": 125.0}}}, {"quantity": "the guest's mean stiffness against being moved alone, as a change in per cent from that of the atom that it replaces", "methods_and_checks": ["Each value is from VASP's force constants in that method, our T-matrix for one defect, and phono3py's Boltzmann equation, with our own sum over the three lowest branches. HSE06 and PBEsol take part of their force constants from r²SCAN, so the three aren't independent. Scattering by free carriers is left out, and for dopants that give them the measured added resistivity is typically four times r²SCAN's. For other impurities r²SCAN's is typically off by a factor of 1.6, either way. Both missed our pass mark of 1.5."], "members": [{"member": "a charge of +1", "note": "It's at 4i (0.4963, 0, 0.7561).", "r²SCAN": 21.0, "HSE06": 27.0, "PBEsol": 23.0}, {"member": "a charge of −1", "note": "It's at 4i (0.4963, 0, 0.7561). In r²SCAN the guest has moved 0.6 Å off the site of the O that it replaces, so it isn't a plain substitution.", "r²SCAN": 9.0, "HSE06": 10.0, "PBEsol": 9.0}], "agreement": {"margin": 2.0, "all methods": {"on_each_member's_sign": {"agree": 2, "disagree": 0}, "on_each_pair's_order": {"agree": 1, "disagree": 0}}, "HSE06 against r²SCAN": {"on_each_member's_sign": {"agree": 2, "disagree": 0}, "on_each_pair's_order": {"agree": 1, "disagree": 0}, "mean_difference": 3.5, "mean_absolute_difference_as_percent_of_the_mean_size": 23.3, "mean_absolute_difference_in_changes_between_members_as_percent_of_their_mean_size": 41.7}, "PBEsol against r²SCAN": {"on_each_member's_sign": {"agree": 2, "disagree": 0}, "on_each_pair's_order": {"agree": 1, "disagree": 0}, "mean_difference": 1.0, "mean_absolute_difference_as_percent_of_the_mean_size": 6.7, "mean_absolute_difference_in_changes_between_members_as_percent_of_their_mean_size": 16.7}}}]}